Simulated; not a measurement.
{"formula": "Mn4SiO4(TeO3)Br2", "space_group": "P2_1/m", "property": "magnetic ordering temperature, exchange couplings and magnons", "method": {"name": "r²SCAN+U+rVV10 (U = 1.7 eV on Mn) fit to collinear orders' energies, with a classical Monte Carlo", "program": "The DFT code and UppASD 6.0.2", "known_error": "On oxides and fluorides with a U it was mostly too low, and came within a quarter of the measured ordering temperature for 7 of 9 in our first test but only 1 of 11 in a second, where it gave 0.1 to 2 times the measured one, and it was far too high for a ferromagnetic iodide."}, "notes": ["These values belong to the calculated collinear order, which may well not be the real one, and another order would have others.", "The couplings are from the energies of collinear orders, with the relaxed crystal held. 65 runs were made, in cells of up to 60 atoms. The k-meshes have 12 to 24 points. The order's distortion, which is averaged out of the structure, is left out of these runs too. It lowers the calculated order, so the model can understate that order's stability and its ordering temperature.", "The model leaves out anisotropy, which can hold a collinear order against a small gain.", "The Curie–Weiss temperature is much rougher than an ordering temperature, and can have the wrong sign where couplings compete.", "A coupling's neighbours are the number of such pairs that an atom of its first site has, on average.", "With the same couplings, quantum spins S would have mean-field and Curie–Weiss temperatures (S + 1)/S times as large as these classical ones.", "With a U the couplings and magnons may still be too strong. Classical spins order too low, which can hide that in the temperature.", "An element's sites are numbered as they come in the structure.", "The values leave out spin–orbit coupling.", "The remaining notes are on the crystal's structure and ground state.", "In our tests on oxides of divalent Mn or Ni, the gap in r²SCAN with a U was mostly too narrow, by up to 1.8 eV.", "r²SCAN+U+rVV10 can choose the wrong magnetic order, or give one to a crystal that really has none."], "caution": "Some of these results are doubtful; see the notes after them.", "structure": {"cell": {"a": 5.546, "b": 6.452, "c": 12.788, "beta": 93.67}, "sites": [["Mn", "2e", 0.0407, 0.25, 0.3218], ["Mn", "2e", 0.1495, 0.25, 0.8338], ["Mn", "4f", 0.3565, 0.0047, 0.133], ["Si", "2e", 0.8448, 0.25, 0.061], ["O", "2e", 0.1206, 0.25, 0.1143], ["O", "2e", 0.4909, 0.25, 0.7642], ["O", "2e", 0.848, 0.25, 0.9323], ["O", "4f", 0.1048, 0.5475, 0.2726], ["O", "4f", 0.2934, 0.5363, 0.9091], ["Te", "2e", 0.7051, 0.25, 0.652], ["Br", "2e", 0.1545, 0.25, 0.5196], ["Br", "2e", 0.5764, 0.25, 0.3233]], "relaxed_in": "r²SCAN+U+rVV10 (U = 1.7 eV on Mn)", "starting_structure": "a measured one from the Crystallography Open Database"}, "values": {"neel_temperature_K": null, "mean_field_temperature_K": null, "curie_weiss_temperature_K": -117, "model_keeps_the_order": false, "magnon_bandwidth_meV": null, "mean_spins_with_what_they_induce_μB": {"Mn1": 5.0, "Mn2": 5.0, "Mn3": 5.0}, "chief_couplings": [{"pair": "Mn3–Mn3", "distance_Å": 3.17, "neighbours": 1, "spins": "opposed", "J_meV": -23.2}, {"pair": "Mn3–Mn3", "distance_Å": 3.29, "neighbours": 1, "spins": "opposed", "J_meV": -1.7}, {"pair": "Mn3–Mn3", "distance_Å": 3.85, "neighbours": 1, "spins": "parallel", "J_meV": 0.6}, {"pair": "Mn3–Mn3", "distance_Å": 5.02, "neighbours": 2, "spins": "opposed", "J_meV": -0.33}, {"pair": "Mn2–Mn3", "distance_Å": 3.2, "neighbours": 2, "spins": "half opposed", "J_meV": -3.7}, {"pair": "Mn2–Mn3", "distance_Å": 3.3, "neighbours": 2, "spins": "half opposed", "J_meV": -3.7}, {"pair": "Mn1–Mn3", "distance_Å": 3.46, "neighbours": 2, "spins": "half opposed", "J_meV": -0.46}, {"pair": "Mn1–Mn3", "distance_Å": 4.64, "neighbours": 2, "spins": "half opposed", "J_meV": -2.1}, {"pair": "Mn1–Mn3", "distance_Å": 5.76, "neighbours": 2, "spins": "half opposed", "J_meV": -0.29}, {"pair": "Mn1–Mn3", "distance_Å": 6.3, "neighbours": 2, "spins": "half opposed", "J_meV": -0.18}, {"pair": "Mn1–Mn2", "distance_Å": 3.9, "neighbours": 2, "spins": "opposed", "J_meV": -2.3}, {"pair": "Mn1–Mn2", "distance_Å": 5.97, "neighbours": 2, "spins": "parallel", "J_meV": -0.8}, {"pair": "Mn1–Mn1", "distance_Å": 5.55, "neighbours": 2, "spins": "opposed", "J_meV": -6.7}, {"pair": "Mn2–Mn2", "distance_Å": 5.55, "neighbours": 2, "spins": "opposed", "J_meV": -0.5}, {"pair": "Mn2–Mn2", "distance_Å": 5.67, "neighbours": 2, "spins": "opposed", "J_meV": -1.1}]}, "ground_state": {"method": "r²SCAN+U+rVV10", "program": "dft", "energy_above_hull_meV_per_atom": 0, "magnetic_order": "antiferromagnetic"}, "notes_on_the_results": {"notes": ["They are fitted to E = −Σ J e·e over pairs of unit vectors, so a positive J favours parallel spins. There are 36 couplings, out to 7.5 Å, which take in those of longer bonds. Of the couplings, 21 are too small to tell from none, and taken as none. The fit misses the energies by 0.27 meV per spin, where those energies span 25 meV per spin. So large a misfit could hide weak couplings that matter, so the results are rough.", "All of one atom's couplings add up to: Mn1 +16.4, Mn2 +6.28, Mn3 +26.0 meV. In such a sum each counts as positive where it favours this order. In the model, parallel spins lie 24 meV per spin above this order, with the structure held.", "Cooled in UppASD, the model ends in a spiral or canted state, 1.5 meV per spin below this order. That gain is 13.6% of the cooled state's energy. In that state the Mn2–Mn3 pairs at 3.20 Å that are parallel in this order have a mean cosine of −0.91, and the Mn2–Mn3 pairs at 3.30 Å that are parallel in this order have a mean cosine of −0.93.", "In a classical Monte Carlo (UppASD) the cooled state orders at 16 K, against 101 K in mean field. Since that state isn't the collinear order that was calculated, neither of its temperatures is given as a value. In one direction its order has next to no stiffness, since its layers or chains are hardly coupled or since couplings cancel, and a lone layer or chain of such spins never quite orders. So the Monte Carlo's figure is only an estimate: the temperature at which the order spreads across the finite sample that was simulated, or across one of its layers. Whether and where the real crystal orders would depend on its anisotropy and on quantum fluctuations, which are left out.", "The remaining notes are on the crystal's structure and ground state.", "In its magnetic order, a distortion strains the crystal by up to 0.2% and shifts atoms by up to 0.02 Å, which is averaged out in the structure that is given."]}, "run_times": {"this_property": ["r²SCAN+U+rVV10 single point, 65 runs (spin-polarised): from 14 s (30 atoms, 24 k-points) to 81 s (60 atoms, 16 k-points) on 16 vCPUs, summing to 34 min.", "UppASD, classical Heisenberg Monte Carlo temperature scan with the model's ground state (16 spins and 96 couplings per cell, supercells of some thousands of spins): 2.4 min on 16 vCPUs (Intel Xeon).", "Together these used 9.7 vCPU-hours."]}}